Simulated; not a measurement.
{"formula": "BaCaTe4", "space_group": "P4/nbm", "property": "point defect", "of": {"defect": "O on Te's site"}, "method": {"name": "HSE06 supercell at one k-point, with the atoms held where r²SCAN+rVV10 left them after a search in PBEsol, and corrected for its size", "program": "VASP 6.6.1, with our DFT code for the band gap and the permittivities, and pydefect 0.10.1 for the correction", "known_error": "This sort of defect wasn't checked systematically, but donors' levels deeper than 0.1 eV were 0.3 eV from measured ones on average, and anion vacancies' 0.5 eV."}, "notes": ["Charges from +2 to −2 were calculated, in a supercell of 48 atoms whose images lie 13.0 Å apart. There, at one mean-value k-point, away from Γ, VASP relaxed 18 defect structures with PBEsol, and then, with r²SCAN+rVV10, the best at each charge that the defect held. A relaxation stops, often at its first step in the second functional, once it is predicted to gain under 4 meV more in the first or 8 meV in the second, and that gain is counted. One that runs out of steps may have up to 50 meV left. The size correction (after Kumagai and Oba) uses a static permittivity of 10.6 to 14.0 by axis."], "caution": "Some of these results are doubtful; see the notes after them.", "values": {"host_band_gap_eV": 0.85, "stable_charges": null, "transition_levels": [{"charges": "0/-2", "above_valence_band_eV": null, "below_conduction_band_eV": null}]}, "structure": {"origin_choice": 2, "cell": {"a": 7.005, "c": 8.461}, "sites": [["Ba", "2a", 0.25, 0.25, 0], ["Ca", "2b", 0.25, 0.25, 0.5], ["Te", "8m", 0.1091, 0.8909, 0.2734]], "relaxed_in": "r²SCAN+rVV10", "starting_structure": "a calculated one from the Alexandria database"}, "ground_state": {"method": "r²SCAN+rVV10", "program": "our DFT code", "energy_above_hull_meV_per_atom": 34, "magnetic_order": "none"}, "notes_on_the_results": {"notes": ["VASP then ran HSE06 on two of the defect's structures and on the perfect cell, with the atoms held. Those are the states that were stable in r²SCAN or might become so, and the hybrid hasn't tested any other charge. The valence-band top is the perfect cell's highest level, moved by r²SCAN's step from its k-point to the true top, and the gap of 0.9 eV is HSE06's by our DFT code. These values leave out spin–orbit coupling, which narrows the ground state's gap by 0.05 eV.", "As the Fermi level rises through the gap, the defect's charge seems to go from 0 to −2. (0/−2) isn't settled: at a charge of −1, its hole might trap itself in so polar a crystal, and no distortion that would trap it was calculated. Whatever that state's energy, the charges 0 and −2 cross 0.21 eV above the valence-band top and 0.65 eV below the conduction-band bottom. The charge of 0 may not be stable at all, since the state at a charge of −1 may lie lower. No positive state was found to be stable in the gap.", "Counting from the valence-band top, the study from r²SCAN+rVV10's energies, in the same gap, has (0/−1) not settled; (−1/−2) not settled. Not all of that study's levels are settled.", "At a charge of 0, it has 1 Te at 1.95 Å and 1 Ca at 2.20 Å, where Te had 1 Te at 2.79 Å and 2 Ca at 3.31 Å (of which 1 Ca is now 4.53 Å away and 1 Te is now 4.04 Å away), and lies 2.3 Å off the site, and one Te atom has moved 0.8 Å towards the defect's site. At a charge of −2, it has 2 Ca at 2.08 Å and 1 Ba at 2.47 Å, where Te had 1 Te at 2.79 Å and 2 Ca at 3.31 Å (of which 1 Te is now 3.51 Å away), and lies 1.4 Å off the site, and one Ca atom has moved 2.0 Å towards the defect's site.", "At a charge of 0 it has moved so far that it is really an interstitial beside a vacancy. An electron that might trap itself beside it wasn't sought. Only the nearest neighbours are listed, so longer bonds may be left out.", "The remaining notes are on the crystal's structure and ground state.", "In r²SCAN+rVV10, a gap as narrow as this crystal's is often half the real one, or less."]}, "run_times": {"this_property": ["Our DFT code, r²SCAN single point, 2 runs (12 atoms): 8 s (36 k-points) and 15 s (96 k-points) on 4 vCPUs.", "Our DFT code, r²SCAN single point with band energies, 3 runs (12 atoms): from 11 s (54 k-points, bands at 4 k-points) to 2.0 min (64 k-points, bands at 39 k-points) on 4 vCPUs, summing to 2.4 min.", "Our DFT code, HSE06 single point with band energies (12 atoms, 32 k-points, bands at 1 k-point): 91 s on 16 vCPUs (Intel Xeon 6975P-C).", "Our DFT code, r²SCAN DFPT Γ-point phonons, permittivity and Born charges with their ground state (12 atoms, 64 k-points, further k-points of its own for the field's response): 81 s on 16 vCPUs (AMD EPYC).", "pydefect, finite-size charge corrections, 18 runs: 2 to 3 s each on 4 vCPUs (AMD EPYC), summing to 45 s.", "Its runs, timed or not, include those on the perfect crystal, and the semilocal search for the defect's structures."]}}